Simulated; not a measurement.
{"material": "Hf0.5Zr0.5O2 with Ba on 3.12% of the cation sites and compensating vacancies on 1.56% of the O sites, as a (001) film at +3% biaxial strain", "series": ["Hf0.5Zr0.5O2 with 1 X on cation sites and 1 anion vacancy, in a cell of 32 formula units, as a (001) film at +3% strain: the element X changes", "Hf0.5Zr0.5O2 with 1 Ba on cation sites and 1 anion vacancy, in a cell of 32 formula units, as a (001) film: the strain changes", "Fluorite oxides with 1 Ba on cation sites and 1 anion vacancy, in a cell of 32 formula units, as a (001) film at +3% strain: the host changes"], "method": "Plane-wave PAW DFT in our DFT code, with static nuclei, in a neutral periodic cell of 32 formula units, Zr16Hf15BaO63. Structures were searched with the learned potential PET-MAD, which also proposed the steps, and relaxed on r²SCAN+rVV10's forces at the k-point (¼, ¼, ¼). Values in r²SCAN, PBEsol and LDA are each relaxed again in that functional, on its own lattice, and HSE06's are single points on the r²SCAN+rVV10 structures. Energies, gaps and charges are taken on four k-points that include Γ, after a search for lower electronic states, which also tries spin in the main method, and in the others if the gap is narrow. A gap is between the last filled and the first empty level there, a defect's included. The smooth cutoff is centred at 570 eV, or 510 eV in HSE06. The film is a bulk cell with no surfaces, whose plane is held at this strain from the same composition's stress-free polar phase (positive is tensile). It can stretch and shear out of that plane. The polar phase's long axis is a, its polar and spacer layers alternate along b, and its polar axis is c. Space groups are those of the pure oxides. Each phase was tested for a plateau by relaxing its atoms further, towards 0.001 eV/Å, and then its cell if they moved, and any fall of over 0.5 meV per formula unit was kept. The cations are in one fixed quasi-random arrangement. Coordinations are Hoppe's effective ones, with their weighted bond lengths. PET-MAD tried each compensating vacancy or guest anion on each site in turn, separately in each stress-free phase. The search for the tetragonal phase leans against forms in which Hf and Zr lose their eighth bond, and of two searches for a sevenfold phase, one that keeps it whole is preferred to one that half collapses. Each rival phase is clamped to the same plane, in the lowest of the orientations that fit it best. The polar phase has the film's named orientation, and is listed again in its own lowest one, which is the fair match for its rivals. Lattices are in the first one's axes. The orientations that are tried follow the pure phase's shape and symmetry, so with dopants or vacancies an untried one can lie lower. The other methods keep the main one's orientations, which needn't be their lowest, as the functionals differ in how far they favour a denser one. A phase that wasn't found may last in an orientation that fits less well. Two cells' levels are lined up by the mean electrostatic potential at their O atoms. There is no vibrational, surface or interface energy.", "known_errors": ["The checks against measurements give mean differences, for r²SCAN+rVV10 unless another method is named. Our marks were set beforehand. A value's is in brackets, and changes between compositions or stresses have to be within 50% of their size, with 80% going the right way.", "The polar phase's lattice constants, against measured ones of HfO2 with Ce, Y or Zr and of ZrO2: 0.6% off on 16 values (mark 1%). This met our marks.", "The HSE06 gap, against a film of Hf0.5Zr0.5O2: 6% too high on 1 value (mark 10%). This met our marks.", "The tetragonal phase's energy over the monoclinic's at 0 K, against the heats of that change in hot HfO2 and ZrO2: 28% too high on 2 values (mark 30%); the change is 98% off. This missed our marks.", "Whether the dopants with which one lab found a high remanent polarisation (Y, La, Sr, Ba, Nd, Sm and Er) favour polar over monoclinic HfO2, at 6.25%, more than those with a low one (Al, Ga, In, Mg, Co and Ni): 42 of 42 pairs go the right way. This met our marks. The order within either group wasn't tested.", "Which way HfO2's phases move with more Y, Sr, Ba, Mg or Ce, against experiment: 5 of 6 go the right way. This met our marks. The wrong one is Mg's.", "Other dopants weren't checked, nor the effects of vacancies or strain.", "VASP's r²SCAN+rVV10 differs by 6% on 23 energies (of 36 meV per formula unit on average).", "In undoped crystals, on 33 energies (of 47 meV per formula unit on average), the differences from the RPA are 6% for r²SCAN+rVV10, 33% for r²SCAN, 13% for PBEsol, 35% for LDA and 50% for HSE06.", "A doped cell's stress-free phases are searched twice, the second time harder. So a lower form may remain.", "Another quasi-random arrangement of the dopants changed 84 energies between phases by 24% on average, and 28 meV per formula unit at most."], "doubts": ["Some of these results are doubtful; see the notes after them."], "energy_over_the_polar_phase_meV_per_formula_unit": {"monoclinic (P2₁/c)": {"r²SCAN+rVV10": -81.0, "PBEsol": -96.4, "LDA": -89.4, "HSE06": -102.2, "methods_agree_on_the_sign": "yes among these, but the polar phase isn't kept in r²SCAN"}, "antipolar orthorhombic (Pbca)": {"r²SCAN+rVV10": -37.6, "PBEsol": -33.8, "LDA": -40.6, "HSE06": -22.1, "methods_agree_on_the_sign": "yes among these, but the polar phase isn't kept in r²SCAN"}, "tetragonal (P4₂/nmc)": {"r²SCAN+rVV10": 50.5, "PBEsol": 41.3, "LDA": 49.7, "HSE06": 39.3, "methods_agree_on_the_sign": "yes among these, but the polar phase isn't kept in r²SCAN"}, "best-oriented polar": {"r²SCAN+rVV10": -27.0, "PBEsol": -24.7, "LDA": -25.7, "HSE06": -24.6, "methods_agree_on_the_sign": "yes among these, but the polar phase isn't kept in r²SCAN"}}, "lowest_of_these": {"r²SCAN+rVV10": "monoclinic", "PBEsol": "monoclinic", "LDA": "monoclinic", "HSE06": "monoclinic"}, "changes": {"from": "Hf0.5Zr0.5O2 with Ba on 3.12% of the cation sites and compensating vacancies on 1.56% of the O sites, as a (001) film at 0% biaxial strain", "the monoclinic (P2₁/c) phase's energy over that of the polar phase in the film's named orientation, in meV per formula unit": {"r²SCAN+rVV10": -61.6, "PBEsol": -62.1, "LDA": -65.9, "HSE06": -62.8, "methods_agree_on_the_sign": "yes among these, but the polar phase isn't kept in r²SCAN"}, "the antipolar orthorhombic (Pbca) phase's energy over that of the polar phase in the film's named orientation, in meV per formula unit": {"r²SCAN+rVV10": -21.5, "PBEsol": -20.4, "LDA": -26.1, "methods_agree_on_the_sign": "yes among these, but the polar phase isn't kept in r²SCAN"}, "the tetragonal (P4₂/nmc) phase's energy over that of the polar phase in the film's named orientation, in meV per formula unit": {"methods_agree_on_the_sign": "too close to tell among these, but the polar phase isn't kept in r²SCAN", "note": "In the other case the tetragonal cell has lost many of its eighth bonds."}, "the best-oriented polar phase's energy over that of the polar phase in the film's named orientation, in meV per formula unit": {"r²SCAN+rVV10": -27.0, "PBEsol": -24.7, "LDA": -25.7, "HSE06": -24.6, "methods_agree_on_the_sign": "yes among these, but the polar phase isn't kept in r²SCAN"}, "the polar phase's gap, in eV": {"r²SCAN+rVV10": -0.29, "PBEsol": -0.24, "LDA": -0.35, "HSE06": -0.3, "methods_agree_on_the_sign": "yes among these, but the polar phase isn't kept in r²SCAN"}, "the polar phase's last filled and first empty levels, in eV": {"HSE06": [0.07, -0.23]}}, "phases": {"polar orthorhombic (Pca2₁)": {"search": "PET-MAD relaxed 17 starts, of which 17 kept this phase, and r²SCAN+rVV10 refined 1.", "r²SCAN+rVV10": {"a_b_c_A": [5.43, 5.194, 5.013], "volume_per_cation_site_A3": 35.35, "by_element": {"Ba": {"coordination": 7.0, "bond_A": 2.629, "bader_charge_e": 1.54}, "Hf": {"coordination": 6.2, "bond_A": 2.133, "bader_charge_e": 2.73}, "Zr": {"coordination": 6.3, "bond_A": 2.152, "bader_charge_e": 2.69}, "O": {"coordination": 3.1, "bond_A": 2.145, "bader_charge_e": -1.36}}, "mean_anion_shifts_from_fluorite_A": {"tetragonal_along_a": 0.399, "polar_along_c": 0.237, "antipolar_along_c": 0.26}, "mean_stress_in_the_plane_GPa": 10.2, "rms_shift_from_the_pure_phase_A": 0.15}, "PBEsol": {"a_b_c_A": [5.42, 5.188, 5.003], "angles_deg": [90.0, 89.9, 90.0]}, "LDA": {"a_b_c_A": [5.374, 5.149, 4.948]}, "gap_eV": {"r²SCAN+rVV10": 4.03, "PBEsol": 3.55, "LDA": 3.45, "HSE06": 5.11}, "lowest_sites_found": [{"what": "anion vacancy", "bonded_sites": ["Ba", "Hf", "Zr"], "nearest_dopant_A": 2.1}]}, "monoclinic (P2₁/c)": {"search": "PET-MAD relaxed 18 starts, of which 18 kept this phase, and r²SCAN+rVV10 refined 2.", "r²SCAN+rVV10": {"a_b_c_A": [5.43, 5.194, 5.106], "angles_deg": [90.2, 99.4, 90.0], "volume_per_cation_site_A3": 35.52, "by_element": {"Ba": {"coordination": 5.7, "bond_A": 2.543, "bader_charge_e": 1.54}, "Hf": {"coordination": 6.5, "bond_A": 2.126, "bader_charge_e": 2.72}, "Zr": {"coordination": 6.5, "bond_A": 2.143, "bader_charge_e": 2.68}, "O": {"coordination": 3.3, "bond_A": 2.138, "bader_charge_e": -1.35}}, "mean_stress_in_the_plane_GPa": 3.1}, "r²SCAN": {"a_b_c_A": [5.447, 5.206, 5.123], "angles_deg": [90.2, 99.4, 90.0]}, "PBEsol": {"a_b_c_A": [5.42, 5.188, 5.105], "angles_deg": [90.2, 99.7, 90.0]}, "LDA": {"a_b_c_A": [5.374, 5.149, 5.062], "angles_deg": [90.2, 99.7, 90.0]}, "gap_eV": {"r²SCAN+rVV10": 4.24, "r²SCAN": 4.28, "PBEsol": 3.71, "LDA": 3.68, "HSE06": 5.34}, "last_filled_and_first_empty_levels'_shifts_from_the_polar_phase_eV": {"HSE06": [-0.02, 0.21]}, "lowest_sites_found": [{"what": "anion vacancy", "bonded_sites": ["Ba", "Hf", "Zr"], "nearest_dopant_A": 2.1}]}, "antipolar orthorhombic (Pbca)": {"search": "PET-MAD relaxed 17 starts, of which 17 kept this phase, and r²SCAN+rVV10 refined 1.", "r²SCAN+rVV10": {"a_b_c_A": [5.43, 5.194, 4.908], "angles_deg": [89.8, 89.8, 90.0], "volume_per_cation_site_A3": 34.6, "by_element": {"Ba": {"coordination": 7.4, "bond_A": 2.663, "bader_charge_e": 1.55}, "Hf": {"coordination": 6.6, "bond_A": 2.145, "bader_charge_e": 2.73}, "Zr": {"coordination": 6.6, "bond_A": 2.164, "bader_charge_e": 2.68}, "O": {"coordination": 3.3, "bond_A": 2.153, "bader_charge_e": -1.35}}, "mean_stress_in_the_plane_GPa": 9.4}, "r²SCAN": {"a_b_c_A": [5.447, 5.206, 4.925], "angles_deg": [89.8, 89.8, 90.0]}, "PBEsol": {"a_b_c_A": [5.42, 5.188, 4.901], "angles_deg": [89.8, 89.8, 90.0]}, "LDA": {"a_b_c_A": [5.374, 5.149, 4.857], "angles_deg": [89.8, 89.8, 90.0]}, "gap_eV": {"r²SCAN+rVV10": 4.33, "r²SCAN": 4.33, "PBEsol": 3.79, "LDA": 3.78, "HSE06": 5.44}, "last_filled_and_first_empty_levels'_shifts_from_the_polar_phase_eV": {"HSE06": [-0.2, 0.14]}, "lowest_sites_found": [{"what": "anion vacancy", "bonded_sites": ["Ba", "Hf", "Hf"], "nearest_dopant_A": 2.0}]}, "tetragonal (P4₂/nmc)": {"search": "PET-MAD relaxed 18 starts, of which 17 kept this phase, and r²SCAN+rVV10 refined 1.", "r²SCAN+rVV10": {"a_b_c_A": [5.43, 5.194, 5.062], "angles_deg": [88.8, 90.8, 90.0], "volume_per_cation_site_A3": 35.68, "by_element": {"Ba": {"coordination": 7.9, "bond_A": 2.643, "bader_charge_e": 1.56}, "Hf": {"coordination": 6.0, "bond_A": 2.118, "bader_charge_e": 2.72}, "Zr": {"coordination": 6.0, "bond_A": 2.137, "bader_charge_e": 2.68}, "O": {"coordination": 3.0, "bond_A": 2.13, "bader_charge_e": -1.35}}, "mean_stress_in_the_plane_GPa": 8.2, "rms_shift_from_the_pure_phase_A": 0.37, "share_of_Hf_and_Zr_with_eight_bonds_of_those_that_vacancies_allow": 0.18}, "r²SCAN": {"a_b_c_A": [5.447, 5.206, 5.081], "angles_deg": [88.7, 90.9, 90.0]}, "PBEsol": {"a_b_c_A": [5.42, 5.188, 5.058], "angles_deg": [88.7, 91.2, 90.0]}, "LDA": {"a_b_c_A": [5.374, 5.149, 5.006], "angles_deg": [88.8, 91.1, 90.0]}, "gap_eV": {"r²SCAN+rVV10": 4.54, "r²SCAN": 4.57, "PBEsol": 4.04, "LDA": 4.01, "HSE06": 5.69}, "last_filled_and_first_empty_levels'_shifts_from_the_polar_phase_eV": {"HSE06": [-0.16, 0.43]}, "lowest_sites_found": [{"what": "anion vacancy", "bonded_sites": ["Hf", "Hf", "Hf", "Hf"], "nearest_dopant_A": 4.1}]}, "best-oriented polar": {"search": "PET-MAD relaxed 18 starts, of which 18 kept this phase, and r²SCAN+rVV10 refined 1.", "r²SCAN+rVV10": {"a_b_c_A": [5.43, 5.194, 4.964], "volume_per_cation_site_A3": 35.0, "by_element": {"Ba": {"coordination": 6.8, "bond_A": 2.618, "bader_charge_e": 1.54}, "Hf": {"coordination": 6.3, "bond_A": 2.132, "bader_charge_e": 2.73}, "Zr": {"coordination": 6.4, "bond_A": 2.149, "bader_charge_e": 2.69}, "O": {"coordination": 3.2, "bond_A": 2.142, "bader_charge_e": -1.36}}, "mean_stress_in_the_plane_GPa": 7.7}, "r²SCAN": {"a_b_c_A": [5.447, 5.206, 4.999]}, "PBEsol": {"a_b_c_A": [5.42, 5.188, 4.954]}, "LDA": {"a_b_c_A": [5.374, 5.149, 4.904]}, "gap_eV": {"r²SCAN+rVV10": 4.32, "r²SCAN": 4.43, "PBEsol": 3.8, "LDA": 3.76, "HSE06": 5.41}, "last_filled_and_first_empty_levels'_shifts_from_the_polar_phase_eV": {"HSE06": [-0.15, 0.15]}}, "non-polar orthorhombic (Pbcn)": {"not_found": "It wasn't found without stress, so it wasn't tried as a film."}}, "r²SCAN+rVV10_structure_of_the_polar_phase": {"cell_A": [[10.86, 0.0, 0.0], [0.0, 10.388, 0.0], [0.005, -0.002, 10.027]], "fractional_positions": {"Ba": "0.9912 0.9756 0.9832", "Hf": "0.0185 0.0093 0.5034; 0.9840 0.2492 0.7552; 0.0204 0.4972 0.4974; 0.9827 0.7411 0.2596; 0.2673 0.2415 0.4998; 0.2738 0.7493 0.5031; 0.4802 0.2447 0.2484; 0.4854 0.2454 0.7511; 0.5125 0.5048 0.0013; 0.5164 0.5044 0.5042; 0.4849 0.7436 0.2521; 0.7351 0.0131 0.7460; 0.7609 0.2503 0.0045; 0.7703 0.2440 0.5003; 0.7487 0.7376 0.0115", "Zr": "0.9867 0.2401 0.2451; 0.0190 0.5133 0.0043; 0.9927 0.7316 0.7255; 0.2304 0.0064 0.2498; 0.2404 0.0104 0.7489; 0.2586 0.2415 0.9972; 0.2368 0.5080 0.2499; 0.2389 0.5064 0.7508; 0.2730 0.7450 0.0022; 0.5125 0.0114 0.0019; 0.5180 0.0116 0.4973; 0.4910 0.7447 0.7493; 0.7357 0.0146 0.2446; 0.7319 0.5046 0.2570; 0.7386 0.5094 0.7528; 0.7633 0.7500 0.5024", "O": "0.1412 0.1445 0.1289; 0.1075 0.1387 0.3746; 0.1458 0.1364 0.6177; 0.1200 0.1620 0.8650; 0.0690 0.4073 0.1733; 0.1822 0.4022 0.4253; 0.0720 0.4075 0.6735; 0.1852 0.4163 0.9268; 0.1462 0.6400 0.1224; 0.1029 0.6312 0.3718; 0.1450 0.6416 0.6199; 0.1038 0.6496 0.8720; 0.0806 0.8932 0.2018; 0.1867 0.9097 0.4399; 0.0678 0.9092 0.6874; 0.2056 0.9027 0.9190; 0.3889 0.1113 0.1225; 0.3598 0.1139 0.3732; 0.3958 0.1148 0.6229; 0.3618 0.1139 0.8725; 0.3196 0.3461 0.1746; 0.4317 0.3475 0.4240; 0.3210 0.3460 0.6732; 0.4316 0.3466 0.9222; 0.3950 0.6104 0.1252; 0.3553 0.6169 0.3731; 0.3954 0.6124 0.6227; 0.3616 0.6128 0.8730; 0.3282 0.8466 0.1756; 0.4356 0.8474 0.4248; 0.3277 0.8465 0.6741; 0.4479 0.8437 0.9250; 0.6333 0.1453 0.1201; 0.6098 0.1418 0.3693; 0.6440 0.1448 0.6202; 0.6038 0.1352 0.8694; 0.5674 0.4040 0.1733; 0.6803 0.4045 0.4279; 0.5710 0.4092 0.6787; 0.6811 0.4127 0.9265; 0.6357 0.6388 0.1329; 0.6021 0.6389 0.3808; 0.6457 0.6417 0.6302; 0.6085 0.6407 0.8816; 0.5772 0.9020 0.1698; 0.6846 0.9085 0.4210; 0.5766 0.9081 0.6724; 0.7096 0.9089 0.9230; 0.8730 0.1258 0.1283; 0.8617 0.1082 0.3772; 0.8963 0.1153 0.6244; 0.8437 0.1389 0.8619; 0.8199 0.3553 0.1719; 0.9301 0.3460 0.4195; 0.8203 0.3514 0.6681; 0.9277 0.3631 0.9180; 0.8898 0.6189 0.1183; 0.8498 0.6192 0.3708; 0.8939 0.6037 0.6164; 0.8578 0.6502 0.8678; 0.8280 0.8519 0.1649; 0.9358 0.8414 0.4346; 0.8273 0.8505 0.6769"}}, "notes_on_the_results": {"doubts": ["In r²SCAN, the polar phase relaxed to a structure nearer to the monoclinic phase. It ended 0.15 Å rms from the pure monoclinic phase, with 0 atoms over 0.7 Å from its sites, and 17% of the way to the tetragonal phase.", "The cell that is listed as tetragonal is so only on average. It has distorted with the cell's own period, and only 18% of the Hf and Zr that could have eight bonds keep them. An undistorted tetragonal phase would lie higher."]}, "run_times": ["one phase's search with PET-MAD, and its r²SCAN+rVV10 relaxations in our DFT code, 5 runs (95 atoms): 437 to 1,236 s each on 4 vCPUs (AMD EPYC).", "one phase's search with PET-MAD, and its r²SCAN+rVV10 relaxations in our DFT code, 5 runs (95 atoms): 582 to 2,456 s each on 8 vCPUs (AMD EPYC).", "tighter r²SCAN+rVV10 relaxations of the phases in our DFT code, 6 runs (95 atoms): 66 to 117 s each on 8 vCPUs (AMD EPYC 9755, Intel Xeon).", "one phase's r²SCAN+rVV10 relaxations in our DFT code as a clamped film, with starts and steps from PET-MAD, 5 runs (95 atoms): 119 to 206 s each on 8 vCPUs (AMD EPYC, AMD EPYC 9755).", "r²SCAN+rVV10 single points in our DFT code, with a search for lower electronic states and Bader charges (95 atoms): 2,310 s on 8 vCPUs (AMD EPYC 9755).", "the phases, bands and saddle relaxed again in r²SCAN, in our DFT code, with steps from PET-MAD (95 atoms): 521 s on 8 vCPUs (AMD EPYC 9755).", "tighter r²SCAN relaxations of the phases in our DFT code (95 atoms): 354 s on 8 vCPUs (AMD EPYC 9755).", "r²SCAN single points in our DFT code, with a search for lower electronic states (95 atoms): 452 s on 8 vCPUs (AMD EPYC 9755).", "the phases, bands and saddle relaxed again in PBEsol, in our DFT code, with steps from PET-MAD (95 atoms): 937 s on 8 vCPUs (Intel Xeon Platinum 8488C).", "tighter PBEsol relaxations of the phases in our DFT code (95 atoms): 262 s on 8 vCPUs (AMD EPYC 9755).", "PBEsol single points in our DFT code, with a search for lower electronic states (95 atoms): 207 s on 8 vCPUs (AMD EPYC 9755).", "the phases, bands and saddle relaxed again in LDA, in our DFT code, with steps from PET-MAD (95 atoms): 585 s on 8 vCPUs (AMD EPYC 9755).", "tighter LDA relaxations of the phases in our DFT code (95 atoms): 189 s on 8 vCPUs (AMD EPYC 9755).", "LDA single points in our DFT code, with a search for lower electronic states (95 atoms): 144 s on 8 vCPUs (AMD EPYC 9755).", "HSE06 single points in our DFT code, with a search for lower electronic states (95 atoms): 58 s on one H100."]}